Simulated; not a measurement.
{"step": "SiH3Cl* → SiH3* + Cl*", "face": "ScSi(010)", "about": "Part of a network of reactions for the thermal atomic layer deposition of ScSi on itself. The slab was cut from the crystal at rev-vdW-DF2's lattice (a = 3.975, b = 9.870, c = 3.658 Å), and is 7.6 Å thick, with its lowest 50% of atoms held and Sc and Si outermost. In rev-vdW-DF2 it had the lowest surface energy of 26 endings of 9 low-index faces that aren't polar, each in its smallest cell, at chemical potentials midway between those of the film's equilibria with its two neighbouring solids. In rev-vdW-DF2's tests of this slab with Cl, CO and an adatom, a finer k-mesh than the energies' moved an energy of adsorption by up to 0.01 eV (0.6%), a wider cell (where the site was the same) by 0.007 eV (0.3%), and more held layers by 0.02 eV (1.1%), where the percentages are of those energies' mean size. Its low work function can bring the program's warning of density in the vacuum, but 7.5 Å more vacuum moved the energies of HN(CH₃)₂, CH₃ and Br by at most 0.001 eV (0.1% of their binding).", "method": "Plane-wave PAW DFT in our DFT code. rev-vdW-DF2 made the structures and vibrations, from starts that learned potentials proposed, and r²SCAN+rVV10, optB88-vdW and RPBE are single points on those structures. optB88-vdW is close kin to rev-vdW-DF2, so their agreement shows little, and RPBE has no dispersion, so it binds large fragments too weakly. A star marks what is adsorbed. Each fragment is alone in its cell on a clean face, where a film that grows is crowded and rough. Energies are electronic, with no zero-point energy unless they say so. The slab is Sc32Si32, with its lowest 32 atoms held, in a cell of 1.16 nm² by 25 Å, with a dipole correction. Its k-mesh is 2×2 shifted for structures and 3×3 for energies, which are extrapolated from a Gaussian smearing of 0.2 eV. Each energy had a search for lower electronic states. rev-vdW-DF2's also tested for a magnet, and the other methods have spin only where it found one. Wavenumbers are with the slab held still, so by the reduced mass the stretch of a bond to one of its atoms is too low, by up to about half where that atom is much the lighter. Reactants and products are each at their lowest found, and apart, from runs that aren't among those timed here. For a metal complex that any cycle doses, a whole silane, H2, O2, O3 and N2O, that is only among the forms in which it lands from the gas. Free molecules and solids were relaxed in rev-vdW-DF2 too, in cells and meshes of their own, and each method has one cutoff for them and the slab. Atoms count as bonded within 1.22 times the sum of their covalent radii plus 0.1 Å, and hollows of different stacking aren't told apart.", "search": "The learned potential PET-MAD began 18 scans and 40 guesses with the bonds half made, and refined the lowest, which it also tried at 24 other places. Another learned potential climbed from 32 copies of the lowest tops. DFT tried 3 of the lowest paths, and a lower one may exist. Moves between sites and conformers are taken to be faster than the step. One calculator jumped between all these structures, which is the likely cause of any warning on its trajectory's energy.", "known_errors": ["Against 15 barriers of small molecules on Ru, Rh, Ir and NiAl, derived from measurements (three are those of functionals that match molecular beams, one of them RPBE), the mean absolute error was 0.41 eV (46% of the mean size) in rev-vdW-DF2, 0.50 (55%) in r²SCAN+rVV10, 0.35 (39%) in optB88-vdW and 0.16 (18%) in RPBE. On average rev-vdW-DF2 put the 7 from the gas 0.56 eV (77%) too low, the 5 splittings on the surface 0.29 eV (31%) too low and the 3 recombinations 0.28 eV (22%) too high. In rev-vdW-DF2, 29 differences between them of over 0.2 eV (0.87 on average) were 58% off, and 86% had the right sign. So rev-vdW-DF2 missed our pass mark (0.2 eV and 25%, with differences under 50% off and 85% right in sign). RPBE met it. Trends between faces are barely tested. No measured case had a halogen, a precursor or a large ligand, or was on Mo or a silicide.", "A random 162 steps were searched again on PET-MAD alone, about three times as hard and from another seed. In rev-vdW-DF2 its top was over 0.1 eV lower (about 14% of a typical barrier) in 24, and that much higher in 11. Only 10 of the lower ones were converged saddles that lead to the products, and those were at most 0.5 eV lower.", "As a test of the program alone, VASP made r²SCAN+rVV10 single points on the same structures for 1099 steps of smaller fragments without spin. Its barriers differed from our DFT code's by a mean 0.004 eV (0.6% of their mean size), and by at most 0.03."], "outcome": "In DFT a rough band between a minimum of the reactants and one of the products showed no saddle above both, so the top is the highest minimum on it.", "reaction_energy_eV": {"rev-vdW-DF2": -1.53, "r²SCAN+rVV10": -1.62, "optB88-vdW": -1.69, "RPBE": -1.59, "range": "0.16 eV, 10% of their mean size (0.16 eV without RPBE)", "signs": "agree"}, "in_rev-vdW-DF2": {"apart": {"SiH3Cl*": "Si to 4 Sc and 1 Si; H to 2 Sc; H to 1 Sc (×2)", "Cl*": "Cl to 2 Sc", "SiH3*": "Si to 2 Sc; H to 1 Sc"}, "along_the_path": {"before": {"eV_against_the_top_on_the_structures_mesh": 0.0, "parting_Si1–Cl5_Å": 2.89, "bonded": "Si to 2 Sc; H to 1 Sc; Cl to 2 Sc"}, "top": {"eV_against_the_top_on_the_structures_mesh": 0.0, "parting_Si1–Cl5_Å": 2.89, "bonded": "Si to 2 Sc; H to 1 Sc; Cl to 2 Sc"}, "after": {"eV_against_the_top_on_the_structures_mesh": -0.66, "parting_Si1–Cl5_Å": 5.21, "bonded": "Si to 2 Sc; H to 1 Sc; Cl to 2 Sc"}}, "at_the_top": {"bonds_to_the_slab_Å": {"Si1–Sc(s)": [2.69, 3.2], "H2–Sc(s)": [2.09], "Cl5–Sc(s)": [2.52, 2.99]}, "own_bonds_Å": {"Si1–H2": 1.6, "Si1–H3": 1.51, "Si1–H4": 1.56}, "bader_charge_e": -1.35, "bader_charges_e": {"Si1": 1.41, "H2": -0.69, "H3": -0.64, "H4": -0.69, "Cl5": -0.75}, "work_function_eV": {"clean": 2.93, "with_it": 3.77}, "d_band_centre_of_the_bonded_atoms_when_clean_eV": 1.38, "largest_move_of_a_slab_atom_Å": 0.39, "wavenumbers_cm-1": "40 50 93 130 202 241 425 435 580 813 931 1092 1602 1728 2047", "structure_Å": "Si1 0.00 0.00 2.20; H2 -0.56 -1.49 2.02; H3 0.22 -0.05 3.69; H4 -1.39 0.71 2.13; Cl5 0.87 2.75 2.23; Sc(s) 0.14 -1.63 0.06; Sc(s) 2.34 1.05 0.27; Sc(s) -0.23 3.64 0.14"}}, "notes": ["Another path has a saddle in rev-vdW-DF2, at +0.78 eV from this top.", "In rev-vdW-DF2, r²SCAN+rVV10, optB88-vdW, RPBE the top lies below the reactants or the products, so the barrier is at least the rise to the higher of those."], "doubts": ["Some of these results are doubtful; see the notes after them."], "notes_on_the_results": {"doubts": ["On PET-MAD the molecule broke as it landed in 29 of 40 tries, so it probably also has a faster way to split than this one."]}, "run_times": ["a search for a fragment's poses with the learned potential PET-MAD (69 atoms): 381 s on 16 vCPUs (Intel Xeon).", "a search for a step's saddles with the learned potential PET-MAD (69 atoms): 582 s on 16 vCPUs (Intel Xeon).", "rev-vdW-DF2 search for a saddle and its ends in our DFT code, with the learned potential PET-MAD choosing the steps, 2 runs (69 atoms): 445 to 1,976 s each on 16 vCPUs (Intel Xeon).", "rev-vdW-DF2 relaxation of a slab in our DFT code (64 atoms): 66 s on 16 vCPUs (Intel Xeon).", "rev-vdW-DF2 single point on a slab in our DFT code, with a search for lower electronic states, 3 runs (64 to 69 atoms): 26 to 326 s each on 16 vCPUs (AMD EPYC, Intel Xeon).", "r²SCAN+rVV10 single point on a slab in our DFT code, with a search for lower electronic states, 2 runs (64 to 69 atoms): 97 to 99 s each on 16 vCPUs (AMD EPYC).", "optB88-vdW single point on a slab in our DFT code, with a search for lower electronic states, 2 runs (64 to 69 atoms): 31 to 34 s each on 16 vCPUs (AMD EPYC).", "RPBE single point on a slab in our DFT code, with a search for lower electronic states, 2 runs (64 to 69 atoms): 44 to 48 s each on 16 vCPUs (AMD EPYC, Intel Xeon).", "searches for saddles and their ends with a learned potential, and not DFT (69 atoms): 28 s on one shared H100.", "rev-vdW-DF2 force constants of an adsorbate by finite differences in our DFT code (69 atoms): 528 s on 16 vCPUs (Intel Xeon)."]}